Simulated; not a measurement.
{"fragment": "N2O", "formula": "N2O", "covered_by": "PhEt*, 2 in the cell, or 1.3 a nm²", "abbreviations": {"PhEt": "ethylbenzene, C8H10"}, "face": "Ru(0001)", "about": "Part of a network of reactions for the thermal atomic layer deposition of Ru on itself. The slab was cut from the crystal at rev-vdW-DF2's lattice (a = 2.711, c = 4.276 Å), and is 6.4 Å thick, with its lowest 50% of atoms held. In rev-vdW-DF2's tests of this slab with Cl, CO and an adatom, a finer k-mesh than the energies' moved an energy of adsorption by up to 0.01 eV (0.5%), a wider cell (where the site was the same) by 0.01 eV (0.6%), and more held layers by 0.07 eV (3.3%), where the percentages are of those energies' mean size.", "method": "Plane-wave PAW DFT in our DFT code. rev-vdW-DF2 made the structures and vibrations, from starts that learned potentials proposed, and r²SCAN+rVV10, optB88-vdW and RPBE are single points on those structures. optB88-vdW is close kin to rev-vdW-DF2, so their agreement shows little. RPBE has no dispersion, so it binds large fragments too weakly, to the slab and to each other. A star marks what is adsorbed. Energies are electronic, with no zero-point energy unless they say so. PET-MAD ran with D3 dispersion. The slab is Ru100, with its lowest 50 atoms held, in a cell of 1.59 nm² by 25 Å, with a dipole correction. Its k-mesh is 2×2 shifted for structures and 3×3 shifted for energies, which are extrapolated from a Gaussian smearing of 0.2 eV. Each energy had a search for lower electronic states. rev-vdW-DF2's also tested for a magnet, and the other methods have spin only where it found one. In a bond or a structure the slab's atoms are marked (s) and the layer's (l), and z is from the slab's highest atom under the layer alone. Atoms count as bonded within 1.22 times the sum of their covalent radii plus 0.1 Å, and hollows of different stacking aren't told apart. Wavenumbers are with the slab held still, so by the reduced mass the stretch of a bond to one of its atoms is too low, by up to about half where that atom is much the lighter. The layer is held still too, so the stretch of a heavy atom's bond to one of its light atoms can be several times too low. The layer's copies are spectators, and whatever the equation names is added to them. Every structure has that same count, which stay whole on the slab but are arranged anew, and its energy is taken against the layer alone, as its own search arranged it, which needn't be the lowest way. What is added can squeeze the spectators into the rest of a small cell, which can cost more than on a wide face at this coverage. Only a metal atom that is added, bare or in a complex, may bond to spectators, and not if one of its ligands is their like. Any other bond to one counts as another species, and so as another step. Whether such a layer would form, or last at a process's temperature, isn't tested here.", "the_layer_alone_in_rev-vdW-DF2": {"copies_by_their_bonds": {"C to 1 Ru (×5)": 2}}, "known_errors": ["Against 9 binding energies of H, O and small molecules on Ru, Rh and Ir, derived from measurements, the mean absolute error was 0.33 eV (29% of the mean size) in rev-vdW-DF2, 0.49 (43%) in r²SCAN+rVV10, 0.33 (29%) in optB88-vdW and 0.29 (25%) in RPBE. In rev-vdW-DF2, all of them were too strong. RPBE's error is mostly that of NH₃ and two alkanes, which it binds too weakly or not at all. In rev-vdW-DF2, 7 differences between them of over 0.2 eV (0.61 on average) were 25% off, and 100% had the right sign. So rev-vdW-DF2 missed our pass mark (0.2 eV and 25%, with differences under 50% off and 85% right in sign). Trends between faces are barely tested. No measured case had a halogen, a precursor or a large ligand, or was on Mo or a compound.", "That check is of clean faces. Among spectators only two values were checked, water's binding among O on Ru and CO's barrier to burning among O on Rh (with 0.44 of a layer, against the measured 0.5), and the mean absolute error was 0.18 eV (20% of the mean size) in rev-vdW-DF2, 0.33 (37%) in r²SCAN+rVV10, 0.18 (21%) in optB88-vdW and 0.27 (30%) in RPBE. These are too few for a pass.", "A lower arrangement may exist. A fragment that is no step's reactant has seldom had such a start.", "Of 161 random states and tops on covered faces, a search twice as long from another seed found one lower by over 0.1 eV for 29 (18%), by 1.12 eV at most, and only a higher one for 25. It found one for 1 of the 2 that had none.", "In 14 random cases with no spin in the narrower cells, VASP's r²SCAN+rVV10 gave the saddles' heights over their two ends within 0.008 eV of this program's on average (1.0% of their mean size), and 0.04 eV at worst."], "search": "The learned potential PET-MAD relaxed 56 starts, and then 32 changes to the lowest. The starts brought the free molecule down onto the layer or into a hole in it, or took its poses from the clean face, so a lower form may lie behind a barrier. Another learned potential relaxed the lowest again. DFT relaxed 5 of the proposed structures.", "reaction": "N2O(g) → N2O*", "its_energy_eV": {"covered": {"rev-vdW-DF2": -1.45, "r²SCAN+rVV10": -1.66, "optB88-vdW": -1.45, "RPBE": -0.35, "range": "1.31 eV, 107% of their mean size (0.21 eV without RPBE)", "signs": "agree"}}, "entrance": "PET-MAD pressed the molecule through the layer onto the slab and lifted it off in several ways, and DFT relaxed only the highest point of the lowest one or two, with the height of its centre held and springs that keep its bonds from stretching far, which can raise it. A point whose layer then moved by over 0.8 Å is passed over, so the easiest way in may be lower. It lay 6.5 Å from the slab, and at -0.05 eV against the free molecule in rev-vdW-DF2. So no clear barrier over the gas was seen, but the potential may hide one further in. The layer moved by up to 0.4 Å in that relaxation, so a point further in may lie higher.", "in_rev-vdW-DF2": {"bonded": "N to 3 Ru; N to 1 Ru; O to 1 Ru", "bonds_to_the_slab_Å": {"N1–Ru(s)": [1.99, 2.08, 2.11], "N2–Ru(s)": [2.15], "O3–Ru(s)": [2.09]}, "own_bonds_Å": {"N1–N2": 1.37, "N2–O3": 1.39}, "bader_charge_e": -1.26, "bader_charges_e": {"N1": -0.62, "N2": -0.01, "O3": -0.62}, "work_function_eV": {"the_layer_alone": 3.92, "with_it": 4.11}, "wavenumbers_cm-1": "144 193 300 344 429 458 667 681 852", "to_the_nearest_spectators_Å": ["O3–H(l) 2.82", "O3–H(l) 3.16"], "structure_Å": "N1 0.00 0.00 1.23; N2 -0.34 1.12 1.95; O3 -1.72 1.32 1.94; Ru(s) -1.24 -0.87 -0.05; Ru(s) 1.56 -0.79 0.04; Ru(s) 0.22 1.61 -0.07; Ru(s) -2.45 1.54 0.00; H(l) -4.46 0.95 2.51; H(l) -1.11 4.40 2.29"}, "notes": ["So that value says nothing of the layer's effect, and isn't given."], "run_times": ["a search for a fragment's layers with the learned potential PET-MAD (208 atoms): 3,954 s on 16 vCPUs (AMD EPYC).", "anneals by molecular dynamics, and relaxations with a learned potential, and not DFT (136 atoms): 114 s on one shared H100.", "relaxations with a learned potential, and not DFT, 2 runs (136 to 139 atoms): 2 s each on one shared H100.", "rev-vdW-DF2 relaxation of a slab in our DFT code, 9 runs (136 to 139 atoms): 252 to 2,166 s each on 16 vCPUs (AMD EPYC, Intel Xeon).", "rev-vdW-DF2 single point on a slab in our DFT code, with a search for lower electronic states, 6 runs (136 to 139 atoms): 80 to 1,377 s each on 16 vCPUs (AMD EPYC).", "a search for a fragment's poses with the learned potential PET-MAD (103 atoms): 631 s on 16 vCPUs (AMD EPYC).", "a search for a fragment's poses among spectators with the learned potential PET-MAD (139 atoms): 1,097 s on 16 vCPUs (Intel Xeon).", "r²SCAN+rVV10 single point on a slab in our DFT code, with a search for lower electronic states, 4 runs (136 to 139 atoms): 437 to 1,114 s each on 16 vCPUs (AMD EPYC, Intel Xeon).", "optB88-vdW single point on a slab in our DFT code, with a search for lower electronic states, 4 runs (136 to 139 atoms): 120 to 311 s each on 16 vCPUs (AMD EPYC, Intel Xeon).", "RPBE single point on a slab in our DFT code, with a search for lower electronic states, 4 runs (136 to 139 atoms): 109 to 174 s each on 16 vCPUs (AMD EPYC).", "rev-vdW-DF2 force constants of an adsorbate by finite differences in our DFT code (139 atoms): 1,985 s on 16 vCPUs (Intel Xeon).", "rev-vdW-DF2 relaxation with a molecule's height held in our DFT code, with the learned potential PET-MAD choosing the steps, 2 runs (139 atoms): 249 to 1,075 s each on 16 vCPUs (AMD EPYC, Intel Xeon)."]}